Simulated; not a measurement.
{"formula": "La2TiTaN5", "space_group": "Cmc2_1", "property": "band gap", "method": {"name": "HSE06, without phonons or spin–orbit coupling, but for the values that name the coupling", "program": "dft", "known_error": "In our tests on 150 semiconductors to which it gave 1 to 4 eV, HSE06 missed the measured gap by 0.3 eV on average, and was up to about 1 eV too narrow in ionic ones."}, "notes": ["The change that spin–orbit coupling makes to the gap is from HSE06 made self-consistent with it.", "Coordinates of k are in the reciprocal axes of the conventional cell."], "values": {"band_gap_eV": 1.0, "gap_type": "indirect", "valence_top_at": "Γ", "conduction_bottom_at": "zone-boundary point k = (0, 1, 0)", "least_direct_gap_eV": 1.36, "least_direct_gap_at": "Γ", "band_gap_with_spin_orbit_eV": 1.0, "least_direct_gap_with_spin_orbit_eV": 1.36}, "structure": {"cell": {"a": 3.357, "b": 13.645, "c": 10.83}, "sites": [["La", "4a", 0, 0.1041, 0], ["La", "4a", 0, 0.1402, 0.3864], ["Ti", "4a", 0, 0.4631, 0.2281], ["Ta", "4a", 0, 0.2187, 0.6703], ["N", "4a", 0, 0.0551, 0.6431], ["N", "4a", 0, 0.2783, 0.0364], ["N", "4a", 0, 0.3141, 0.2847], ["N", "4a", 0, 0.362, 0.6852], ["N", "4a", 0, 0.496, 0.8928]], "relaxed_in": "r²SCAN", "starting_structure": "a calculated one from the Alexandria database"}, "ground_state": {"method": "r²SCAN", "program": "dft", "energy_above_hull_meV_per_atom": 47, "band_gap_eV": 0.53, "band_gap_with_spin_orbit_eV": 0.53, "magnetic_order": "none"}, "run_times": {"this_property": ["HSE06 single point with band energies (18 atoms, 80 k-points, bands at 2 k-points): 72 s on 16 vCPUs (AMD EPYC).", "HSE06 single point (18 atoms, 80 k-points): 4.2 min on 16 vCPUs (AMD EPYC).", "HSE06 single point (18 atoms, 20 k-points): 18 s on 16 vCPUs (AMD EPYC).", "HSE06+SOC single point (18 atoms, 20 k-points): 1.7 min on 16 vCPUs (AMD EPYC).", "Together these used 2.0 vCPU-hours."]}}